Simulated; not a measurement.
{"formula": "VO", "space_group": "Pmmn", "property": "sound speeds, the Debye temperature, and rough estimates of the thermal conductivity", "method": {"name": "Christoffel's equation for sound, starting from the crystal as relaxed in r²SCAN", "program": "VASP 6.6.1", "run_in": "r²SCAN", "by_quantity": ["Debye temperature, longitudinal speed of sound, transverse speed of sound: r²SCAN, from the elastic constants"], "in_general": "The elastic constants, from strained cells in the ground state's own method, give the speeds and the Debye temperature. Cahill's model gives the conductivity of a glass, and Slack's formula a rough one for the crystal, with no scattering calculated and the anharmonicity guessed from Poisson's ratio. In our test on 51 measured crystals, with r²SCAN's elastic constants, Slack's was typically off by a factor of 2.6, either way. The ground state's own program gives the stresses. Our own scripts fit the elastic constants to them, and apply the published formulas.", "caveats": ["Real VO has many of both its V and its O sites empty. This is the ideal structure, with none empty."]}, "values": {"longitudinal_sound_speed_of_a_polycrystal_in_km/s": 7.48, "shear_sound_speed_of_a_polycrystal_in_km/s": 4.16, "Debye_mean_of_the_sound_speeds_in_km/s": 4.43, "highest_sound_speed_in_any_direction_in_km/s": 9.19, "lowest_sound_speed_in_any_direction_in_km/s": 2.96, "acoustic_impedance_of_a_polycrystal_in_MRayl": 42.7, "Debye_temperature_from_the_elastic_constants_in_K": 617, "least_lattice_thermal_conductivity_at_300_K_by_Cahill's_model_in_W/(m_K)": 1.46, "lattice_thermal_conductivity_at_300_K_by_Slack's_formula_in_W/(m_K)": 26.4}, "structure": {"origin_choice": 2, "cell": {"a": 3.152, "b": 4.248, "c": 2.909}, "sites": [["V", "2a", 0.25, 0.25, 0.2052], ["O", "2b", 0.25, 0.75, 0.2902]], "relaxed_in": "r²SCAN", "starting_structure": "a calculated one from the Materials Project"}, "notes_on_the_results": {"notes": ["Sound, from the elastic constants by VASP's r²SCAN: in a polycrystal 7.48 km/s lengthwise and 4.16 in shear, from a bulk modulus of 187 GPa, a shear modulus of 98.9 GPa and a density of 5.71 g/cm³. Its acoustic impedance is 42.7 MRayl.", "The three waves' speeds in km/s are 8.36, 6.03 and 3.08 along a; 8.69, 3.08 and 2.96 along b; 7.13, 6.03 and 2.96 along c. Over all directions they range from 2.96 to 9.19.", "Debye temperature: 617 K, from a mean speed of 4.43 km/s, which is over the single crystal's directions and weights the slowest waves most.", "Cahill's model gives 1.46 W/(m K) at 300 K for the conductivity that its lattice would have as a glass, which is roughly the least that it could have.", "Slack's formula gives 26 W/(m K) at 300 K, for 4 atoms in the primitive cell and a Grüneisen parameter of 1.63, which is only guessed from Poisson's ratio, 0.28. No scattering of phonons was calculated."]}, "run_times": {"this_calculation": ["The learned potential PET-OMat, finite-difference Hessian to precondition DFT's relaxation, 7 runs (8 atoms): 7 to 9 s each on 4 vCPUs (AMD EPYC), summing to 57 s.", "VASP, r²SCAN relaxation in a fixed cell for the elastic constants, 7 runs (8 atoms, 240 k-points, spin-polarised): from 2.6 min (2 steps) to 6.0 min (3 steps) on 16 vCPUs, summing to 34 min.", "Together these used 9.2 vCPU-hours."]}}